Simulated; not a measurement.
{"step": "Zr(CH3)* → Zr* + CH3*", "face": "D0₂₃-ZrAl₃(110)", "about": "Part of a network of reactions for the thermal atomic layer deposition of ZrAl3 on itself. The slab was cut from the crystal at rev-vdW-DF2's lattice (a = 4.007, c = 17.296 Å), and is 8.6 Å thick, with its lowest 57% of atoms held and Al outermost. In rev-vdW-DF2 it had the lowest surface energy of 26 endings of 5 low-index faces that aren't polar, each in its smallest cell, at chemical potentials midway between those of the film's equilibria with its two neighbouring solids. In rev-vdW-DF2's tests of this slab with Cl, CO and an adatom, a finer k-mesh than the energies' moved an energy of adsorption by up to 0.03 eV (1.9%), a wider cell (where the site was the same) by 0.01 eV (0.7%), and more held layers by 0.05 eV (3.6%), where the percentages are of those energies' mean size. The film is taken to be this form of the crystal, though it may grow in another, or be amorphous.", "method": "Plane-wave PAW DFT in our DFT code. rev-vdW-DF2 made the structures and vibrations, from starts that learned potentials proposed, and r²SCAN+rVV10, optB88-vdW and RPBE are single points on those structures. optB88-vdW is close kin to rev-vdW-DF2, so their agreement shows little, and RPBE has no dispersion, so it binds large fragments too weakly. A star marks what is adsorbed. Each fragment is alone in its cell on a clean face, where a film that grows is crowded and rough. Energies are electronic, with no zero-point energy unless they say so. The slab is Al66Zr18, with its lowest 48 atoms held, in a cell of 1.47 nm² by 25 Å, with a dipole correction. Its k-mesh is 2×2 shifted for structures and 3×3 shifted for energies, which are extrapolated from a Gaussian smearing of 0.2 eV. Each energy had a search for lower electronic states. rev-vdW-DF2's also tested for a magnet, and the other methods have spin only where it found one. Wavenumbers are with the slab held still, so by the reduced mass the stretch of a bond to one of its atoms is too low, by up to about half where that atom is much the lighter. Reactants and products are each at their lowest found, and apart, from runs that aren't among those timed here. Atoms count as bonded within 1.22 times the sum of their covalent radii plus 0.1 Å, and hollows of different stacking aren't told apart.", "search": "The learned potential PET-MAD began 18 scans and 40 guesses with the bonds half made, and refined the lowest, which it also tried at 24 other places. Another learned potential climbed from 32 copies of the lowest tops. DFT tried 2 of the lowest paths, and a lower one may exist. Moves between sites and conformers are taken to be faster than the step. One calculator jumped between all these structures, which is the likely cause of any warning on its trajectory's energy.", "known_errors": ["Against 15 barriers of small molecules on Ru, Rh, Ir and NiAl, derived from measurements (three are those of functionals that match molecular beams, one of them RPBE), the mean absolute error was 0.41 eV (46% of the mean size) in rev-vdW-DF2, 0.50 (55%) in r²SCAN+rVV10, 0.35 (39%) in optB88-vdW and 0.16 (18%) in RPBE. On average rev-vdW-DF2 put the 7 from the gas 0.56 eV (77%) too low, the 5 splittings on the surface 0.29 eV (31%) too low and the 3 recombinations 0.28 eV (22%) too high. In rev-vdW-DF2, 29 differences between them of over 0.2 eV (0.87 on average) were 58% off, and 86% had the right sign. So rev-vdW-DF2 missed our pass mark (0.2 eV and 25%, with differences under 50% off and 85% right in sign). RPBE met it. Trends between faces are barely tested. No measured case had a halogen, a precursor or a large ligand, or was on Mo or a silicide.", "In all 26 whole reactions that were checked against tabulated enthalpies (of metal halides, carbonyls and RuO₄), all four methods put the way from the gaseous precursor to the film too far uphill, by a mean 1.6 to 1.9 eV a molecule (47% to 57% of the mean size). Their spread doesn't show this error, and how it's shared among the steps is unknown.", "A random 162 steps were searched again on PET-MAD alone, about three times as hard and from another seed. In rev-vdW-DF2 its top was over 0.1 eV lower (about 14% of a typical barrier) in 24, and that much higher in 11. Only 10 of the lower ones were converged saddles that lead to the products, and those were at most 0.5 eV lower.", "As a test of the program alone, VASP made r²SCAN+rVV10 single points on the same structures for 1099 steps of smaller fragments without spin. Its barriers differed from our DFT code's by a mean 0.004 eV (0.6% of their mean size), and by at most 0.03."], "outcome": "The top is a saddle that was converged on DFT's forces, with a negative curvature along its mode. DFT relaxations from its two sides gave the structures before and after it. Those could stop at 0.05 eV/Å, so either may be a shelf and no true minimum.", "top_above_the_reactants_eV": {"rev-vdW-DF2": 0.88, "r²SCAN+rVV10": 0.96, "optB88-vdW": 0.88, "RPBE": 1.06, "range": "0.18 eV, 19% of their mean size (0.08 eV without RPBE)"}, "reaction_energy_eV": {"rev-vdW-DF2": 0.36, "r²SCAN+rVV10": 0.41, "optB88-vdW": 0.35, "RPBE": 0.43, "range": "0.08 eV, 21% of their mean size (0.06 eV without RPBE)", "signs": "agree"}, "rates": {"about": "By transition-state theory, at kT/h over the highest in free energy of the top and the two sides, with no tunnelling, diffusion or count of equivalent paths. Where two fragments meet, a constant is per site, and is to be multiplied by both coverages. The adsorbate's atoms vibrate harmonically on a rigid slab, with imaginary modes and those under 50 cm⁻¹ raised to that, which understates the entropy of what is loosely bound.", "°C": [200, 300, 400], "forward": {"rev-vdW-DF2_zero_point_change_to_the_top_eV": 0.05, "rev-vdW-DF2_prefactor_over_the_top_at_300_°C_per_s": "1.0e+11", "log10_rate_constant_per_s": {"rev-vdW-DF2": [1.2, 2.9, 4.0], "r²SCAN+rVV10": [0.4, 2.2, 3.4], "optB88-vdW": [1.2, 2.9, 4.0], "RPBE": [-0.7, 1.3, 2.7], "range": [1.9, 1.6, 1.3], "range_without_RPBE": [0.8, 0.7, 0.6]}}, "backward": {"rev-vdW-DF2_zero_point_change_to_the_top_eV": -0.01, "rev-vdW-DF2_prefactor_over_the_top_at_300_°C_per_s": "7.7e+11", "log10_rate_constant_per_s": {"rev-vdW-DF2": [6.5, 7.4, 8.1], "r²SCAN+rVV10": [6.2, 7.2, 7.9], "optB88-vdW": [6.4, 7.4, 8.0], "RPBE": [5.3, 6.5, 7.3], "range": [1.2, 0.9, 0.8], "range_without_RPBE": [0.3, 0.2, 0.2]}}}, "in_rev-vdW-DF2": {"apart": {"Zr(CH3)*": "Zr to 5 Al", "Zr*": "Zr to 5 Al and 2 Zr", "CH3*": "C to 1 Al"}, "along_the_path": {"before": {"eV_against_the_top_on_the_structures_mesh": -0.84, "parting_Zr1–C2_Å": 2.29, "bonded": "Zr to 5 Al and 1 Zr; C to 1 Al"}, "top": {"eV_against_the_top_on_the_structures_mesh": 0.0, "parting_Zr1–C2_Å": 4.23, "bonded": "Zr to 5 Al and 2 Zr; C to 1 Al"}, "after": {"eV_against_the_top_on_the_structures_mesh": -0.01, "parting_Zr1–C2_Å": 4.33, "bonded": "Zr to 5 Al and 1 Zr; C to 1 Al"}}, "at_the_top": {"bonds_to_the_slab_Å": {"Zr1–Al(s)": [2.68, 2.8, 2.83, 2.83, 2.85], "Zr1–Zr(s)": [3.8, 3.85], "C2–Al(s)": [2.05]}, "own_bonds_Å": {"C2–H3": 1.1, "C2–H4": 1.1, "C2–H5": 1.11}, "bader_charge_e": -0.19, "bader_charges_e": {"Zr1": 0.56, "C2": -0.69, "H3": -0.01, "H4": -0.03, "H5": -0.02}, "work_function_eV": {"clean": 4.21, "with_it": 3.78}, "d_band_centre_of_the_bonded_atoms_when_clean_eV": 1.24, "largest_move_of_a_slab_atom_Å": 0.43, "wavenumbers_cm-1": "28 113 118 152 176 230 413 549 610 1139 1370 1375 2868 2931 2976", "structure_Å": "Zr1 0.00 0.00 1.14; C2 -4.05 1.10 1.70; H3 -3.73 2.07 2.12; H4 -5.11 1.19 1.41; H5 -4.02 0.33 2.50; Zr(s) -2.19 -1.89 -1.41; Zr(s) 1.80 2.10 -1.47; Al(s) -0.08 0.01 -1.54; Al(s) -2.66 0.52 0.31; Al(s) -0.64 2.52 0.09; Al(s) 0.42 -2.49 -0.19; Al(s) 2.45 -0.47 -0.20"}}, "doubts": ["Some of these results are doubtful; see the notes after them."], "notes_on_the_results": {"doubts": ["On a rigid slab the saddle has no imaginary mode, so its lowest one is left out of the rates."]}, "run_times": ["a search for a fragment's poses with the learned potential PET-MAD (89 atoms): 196 s on 16 vCPUs (AMD EPYC).", "a search for a step's saddles with the learned potential PET-MAD (89 atoms): 1,205 s on 16 vCPUs (AMD EPYC).", "rev-vdW-DF2 search for a saddle and its ends in our DFT code, with the learned potential PET-MAD choosing the steps (89 atoms): 503 s on 16 vCPUs (AMD EPYC).", "rev-vdW-DF2 relaxation of a slab in our DFT code (84 atoms): 34 s on 16 vCPUs (Intel Xeon).", "rev-vdW-DF2 single point on a slab in our DFT code, with a search for lower electronic states, 3 runs (84 to 89 atoms): 63 to 272 s each on 16 vCPUs (AMD EPYC, Intel Xeon).", "r²SCAN+rVV10 single point on a slab in our DFT code, with a search for lower electronic states, 2 runs (84 to 89 atoms): 99 to 429 s each on 16 vCPUs (AMD EPYC, Intel Xeon).", "optB88-vdW single point on a slab in our DFT code, with a search for lower electronic states, 2 runs (84 to 89 atoms): 56 to 133 s each on 16 vCPUs (AMD EPYC, Intel Xeon).", "RPBE single point on a slab in our DFT code, with a search for lower electronic states, 2 runs (84 to 89 atoms): 31 to 35 s each on 16 vCPUs (AMD EPYC).", "searches for saddles and their ends with a learned potential, and not DFT (89 atoms): 19 s on one shared H100.", "rev-vdW-DF2 force constants of an adsorbate by finite differences in our DFT code (89 atoms): 317 s on 16 vCPUs (AMD EPYC)."]}